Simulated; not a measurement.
{"defect": "a vacancy of O", "passivant": "N", "place": "0.8 Å into the amorphous SiO₂ from interface 1, amorphous HfO₂ under amorphous SiO₂", "stack": "amorphous HfO₂ on amorphous SiO₂", "series": ["the passivants of one O vacancy (at O83, a vacancy of O) in a stack of amorphous HfO₂ on amorphous SiO₂, by the passivant", "N at the O vacancy of amorphous SiO₂ in a stack of amorphous HfO₂ on amorphous SiO₂, by its depth at interface 1, amorphous HfO₂ under amorphous SiO₂"], "model": "The clean cell has 225 atoms and is 11.0 × 11.0 Å in the plane. It repeats 12 Å of amorphous HfO₂ and 12 Å of amorphous SiO₂, with no vacuum. The periodic stack has 12 Å of amorphous HfO₂ and 12 Å of amorphous SiO₂, with two abrupt interfaces and no hydrogen. Both glasses were melted and quenched together, with walls to keep their cations from mixing, on the learned potential NEP89, and then annealed on the learned potential PET-MAD, while a restraint kept the layers from polarising along the normal. This one was chosen from 12 that r²SCAN relaxed, by their energies, gaps, built-in fields and odd coordinations. r²SCAN aged it by keeping whichever of 441 local disturbances lowered it, and relaxed its atoms and its period at a fixed area. It is one model of many possible local structures.", "method": "Plane-wave PAW DFT in our DFT code, with waves that fade out about a cutoff of 510 eV and end at 561, the one k-point (¼, ¼, ¼) and 0.01 eV of Gaussian smearing. The meta-GGA r²SCAN and the screened hybrid HSE06 each relaxed all the atoms, at a fixed lattice. The learned potential PET-MAD, which knows no charge, relaxed 52 starts of the bare defect and 48 with the passivant, and proposed their forms. Rough neutral single points, and then the relaxed states' orbitals, suggested which charges could be stable with the Fermi level between about -0.8 and 6.6 eV on HSE06's scale below. No charge past ±4 was tried, nor past ±2 in a cell that differs from the clean one only by an O atom or an added H. This case is an exception, as its search went on to +5. r²SCAN relaxed the likeliest forms, and any that were built by rule, with the charge +2, +1 or 0 when bare and +5, +3, +2, +1, 0 or −1 with the passivant. In each charge that the bare defect or the passivated one held, it also relaxed any new form among the lowest two that another learned potential found from those forms and 32 or more distortions. For the bare and the passivated defect that search had two rounds, whose starts and forms are counted together, repeats included. The second had more and other distortions, and handed up to twice as many forms to r²SCAN. There were also starts with the guest bonded to nearby O atoms, as nitrite, sulfite or selenite, and with any H of its own as a proton beside it. HSE06 relaxed the lowest of them, and further starts. Each charge's lowest state was then solved again with a free spin and a search for lower electronic states. A charge counts only if it stays at the defect, and its periodic images are removed by this study's own solution of Komsa and Pasquarello's model for layered dielectrics. The single points are only of the charges that HSE06 holds. So small a cell can't show a shallow level. A layer's band edges are calculated apart, in the same functional on a k-mesh, and lined up by the potential at its inner atoms. They are the bulk material's, and lack a thin layer's confinement, though a monolayer's are those of the lone sheet. A crystal's have r²SCAN's shift from spin–orbit coupling, which nothing else has, and a glass's lie in the tails of its bands. No energy has vibrations or temperature.", "known_errors": "Against 10 measured activation energies of H₂'s reaction with dangling bonds and of the H's loss, with zero-point terms, HSE06 was 0.35 eV off on average (16% of their size). That missed our marks, but beat predicting no change between like cases. The others' mean misses were: HISS 0.36 eV (17%), r²SCAN 0.39 eV (18%). At the Si and Ge of a channel, its barriers counted from H₂ in the gas were on average 0.33 eV too low (21%), and its energies to free an H atom 0.48 eV too high (18%). Some of the measured barriers count from H₂ dissolved in the oxide, which could move that first error by 0.1 eV (6%) either way. Those are all in Si, SiGe, SiC or SiO₂, and no other material's, passivant's or step's energy was checked. r²SCAN's anharmonic X–H stretches were on average 2.6% from 12 measured ones, some of them on free surfaces. That failed our check, as it did no better between like cases than predicting no change. Against 10 measured levels of dangling bonds at Si and SiC under SiO₂, HSE06 was 0.58 eV off on average (28% of the gap). That failed our check, as it did no better between like cases than predicting no change. On Si its +1/0 levels were on average 0.31 eV too low (28%), and its 0/−1 levels 0.13 eV too high (12%). On SiC those of a C adatom over a second-layer C, which may not be the measured centre, were 2.01 eV too high (62%). Against 46 measured levels of main-group defects in bulk crystals, placed in the middle of such stacks' channels, HSE06 gave a value for 43, and was 0.13 eV off on average (7% of the gap). That missed our marks, but beat predicting no change between like cases. Against 24 measured levels of transition metals placed likewise, HSE06 was 0.18 eV off on average (13% of the gap). That passed our check. Against 9 measured levels in insulators, which are less surely assigned, HSE06 gave a value for 7, and was 0.54 eV off on average (8% of the insulator's calculated gap), mostly too low. That missed our marks, but beat predicting no change between like cases. Against 36 measured valence offsets at insulators, HSE06 was 0.73 eV off on average (36% of their size), mostly too low. That missed our marks, but beat predicting no change between like cases. HSE06's isotropic hyperfine couplings were a median of 22% from 9 measured ones. That missed our marks, but beat predicting no change between like cases. This stack's HSE06 barrier for holes from amorphous HfO₂ into amorphous SiO₂, as a mean over its interfaces, is 0.37 eV (36%) under the median of 2 laboratories' measurements. A 4×4 k-mesh moved r²SCAN's formation energies of seven defects by up to 0.03 eV (about 1%) in a stack on Si that is 12 Å wide, and a Si vacancy's by 0.18 eV (about 5%) in one of 11 Å. The search for forms had one round unless the method says two, and it can miss a lower one, above all in a glass. After one round, a harder search put some charge over 0.1 eV lower in r²SCAN in 18 of 70 random defects, by 0.55 eV on average (19% of those formation energies) and up to 1.3. After two, a third round did so in 8 of 50 others, by 0.47 eV on average (23% of those formation energies) and up to 1.0. A state with fewer than two unpaired electrons had our DFT code's light search for lower electronic states, and its standard one lowered none of 180 such states. In 139 defects, VASP's r²SCAN levels on the same structures differed by 0.02 eV on average (0.8% of the first layer's HSE06 gap). In 73 cases drawn at random, a wider search from another seed found a passivated form over 0.1 eV lower in r²SCAN for 21, by up to 3.44 eV (74% of its binding energy). In 69 cases, VASP's r²SCAN binding energy on the same structures differed by 0.03 eV on average (0.5%).", "notes": ["Bare: In r²SCAN charge +2 lies 1.98 eV lower, by its relaxation alone, once the defect has moved to a site nearby, which isn't counted here.", "Bare: The defect may have further levels in its own layer's wider gap, since a charge whose orbital lies in the bands of amorphous HfO₂ can't be kept on it here.", "With the passivant: The defect may have further levels in its own layer's wider gap, since a charge whose orbital lies in the bands of amorphous HfO₂ can't be kept on it here."], "conventions": "Edges, levels and orbitals count from each functional's own valence edge of amorphous HfO₂, where that layer comes nearest to the bare defect. A built-in field makes that edge vary with depth, which moves any energy that changes the charge. A binding energy is what it takes to remove the passivant, and a reaction energy is negative where passivation gives energy off. An energy at an edge or at mid-gap has the Fermi level there in amorphous HfO₂, and each defect in its lowest held charge. Atoms keep their numbers in the clean stack, added ones follow those, and z runs across the layers. Each near atom is at its periodic image nearest the defect, so a bond may cross the cell's edge. An IAO charge is an atom's charge in our DFT code's intrinsic atomic orbitals.", "band_edges_eV": {"HSE06": {"amorphous HfO₂": {"valence": 0.0, "conduction": 5.55}, "amorphous SiO₂": {"valence": -0.83, "conduction": 6.65}}, "HISS": {"amorphous HfO₂": {"valence": 0.0, "conduction": 6.36}, "amorphous SiO₂": {"valence": -0.93, "conduction": 7.61}}, "TASK": {"amorphous HfO₂": {"valence": 0.0, "conduction": 5.32}, "amorphous SiO₂": {"valence": -0.84, "conduction": 7.66}}, "r²SCAN": {"amorphous HfO₂": {"valence": 0.0, "conduction": 4.44}, "amorphous SiO₂": {"valence": -0.74, "conduction": 5.62}}}, "binding_energy_eV": {"against a free N atom": {"with both in charge +1": {"HSE06": 4.24, "HISS": 3.97}, "with both in charge 0": {"HSE06": 5.0, "HISS": 5.04, "r²SCAN": 5.23}, "at the valence edge": {"HSE06": 1.76, "HISS": 0.99, "r²SCAN": 2.86}, "at mid-gap": {"HSE06": 6.06, "HISS": 5.89, "r²SCAN": 6.41}, "at the conduction edge": {"HSE06": 8.83, "HISS": 9.07, "r²SCAN": 8.63}}}, "reaction_energy_at_mid-gap_eV": {"exchanging atoms with N₂ molecules": {"HSE06": -1.15, "HISS": -1.21, "r²SCAN": -1.62}, "from NH₃, giving off 3/2 H₂": {"HSE06": -0.04, "HISS": 0.02, "r²SCAN": -0.64}}, "effect on the gap of amorphous HfO₂": {"bare, it has a deep level in the gap; with the passivant, it has a deep level in the gap": ["HSE06", "HISS", "TASK", "r²SCAN"]}, "lowest_held_charges_as_the_Fermi_level_rises_through_that_gap": {"bare": {"HSE06": ["+2", "0"], "HISS": ["+2", "0"], "TASK": ["+2", "0"], "r²SCAN": ["+2", "0"]}, "passivated": {"HSE06": ["+1", "0", "−1"], "HISS": ["+1", "0", "−1"], "TASK": ["+1", "0", "−1"], "r²SCAN": ["0", "−1"]}}, "charge_transition_levels_eV": {"bare": {"+2/+1, which are never the lowest together in HSE06": {"HSE06": 2.48, "HISS": 2.98, "TASK": 1.91, "r²SCAN": 1.62}, "+2/0": {"HSE06": 1.97, "HISS": 2.51, "TASK": 1.26, "r²SCAN": 1.19}, "+1/0, which are never the lowest together in HSE06": {"HSE06": 1.45, "HISS": 2.05, "TASK": 0.6, "r²SCAN": 0.76}}, "passivated": {"+1/0": {"HSE06": 0.69, "HISS": 0.97, "TASK": 0.16}, "0/−1": {"HSE06": 1.72, "HISS": 2.33, "TASK": 0.99, "r²SCAN": 1.04}}}, "agreement_of_the_functionals": {"spread_of_the_binding_energy_at_mid-gap": "0.52 eV, or 9% of HSE06's binding energy", "all_give_the_reaction_with_the_elements_one_sign": true}, "bare_at_mid-gap_in_HSE06": [{"charge": "0", "net_spin_moment_mu_B": 0, "atoms": [{"atom": "Si131", "bonds_angstrom": {"O71": 1.634, "O76": 1.636, "O61": 1.637, "Si134": 2.284}, "bond_angles_degrees": [103.8, 107.8, 108.9, 110.4, 112.8, 112.9], "iao_charge": 1.33, "iao_charge_in_the_clean_stack": 1.78}, {"atom": "Si134", "bonds_angstrom": {"O95": 1.625, "O58": 1.634, "O196": 1.639, "Si131": 2.284}, "bond_angles_degrees": [97.4, 98.9, 103.9, 106.5, 126.1, 126.5], "iao_charge": 1.39, "iao_charge_in_the_clean_stack": 1.82}, {"atom": "Hf23", "bonds_angstrom": {"O161": 1.968, "O47": 2.009, "O77": 2.035, "O193": 2.107, "O180": 2.2, "O71": 2.349}, "iao_charge": 1.61, "iao_charge_in_the_clean_stack": 1.61}], "distances_across_the_defect_angstrom": {"Si131–Si134": 2.28, "Si131–Hf23": 3.4, "Si134–Hf23": 3.57}, "new_bonds_angstrom": {"Hf23–O71": 2.35, "Si131–Si134": 2.28}, "largest_move_of_a_host_atom_angstrom": {"within 5 Å": 1.14, "beyond": 0.17}, "localised_orbitals": [{"eV": 0.45, "spin": "both", "filling": 1.0, "share_on_the_near_atoms": 0.89, "largest_shares": {"Si131": 0.23, "Si134": 0.21, "O196": 0.11, "O95": 0.1}}], "included_correction_for_periodic_images_eV": 0.0}], "passivated_in_HSE06": [{"charge": "+1", "net_spin_moment_mu_B": 0, "atoms": [{"atom": "N226", "bonds_angstrom": {"O180": 1.502, "Si134": 1.792, "Si131": 1.82, "Hf23": 2.261}, "bond_angles_degrees": [72.1, 98.9, 110.4, 111.5, 129.1, 131.3], "iao_charge": -0.63}, {"atom": "Hf28", "bonds_angstrom": {"O75": 2.013, "O115": 2.021, "O216": 2.042, "O183": 2.043, "O92": 2.107, "O212": 2.369}, "iao_charge": 1.59, "iao_charge_in_the_clean_stack": 1.59}, {"atom": "O89", "bonds_angstrom": {"Hf26": 1.979, "Hf31": 2.239, "Hf2": 2.239}, "bond_angles_degrees": [87.9, 109.2, 147.1], "iao_charge": -0.78, "iao_charge_in_the_clean_stack": -0.8}, {"atom": "Hf34", "bonds_angstrom": {"O119": 1.987, "O193": 2.033, "O50": 2.042, "O98": 2.052, "O69": 2.105, "O86": 2.22}, "iao_charge": 1.46, "iao_charge_in_the_clean_stack": 1.5}, {"atom": "O180", "bonds_angstrom": {"N226": 1.502, "Si153": 1.784, "Hf23": 2.299}, "bond_angles_degrees": [69.4, 108.1, 114.7], "iao_charge": -0.53, "iao_charge_in_the_clean_stack": -0.85}], "new_bonds_angstrom": {"Hf8–O71": 2.59, "Hf23–N226": 2.26, "Si131–N226": 1.82, "Si134–N226": 1.79, "O180–N226": 1.5}, "broken_bonds_angstrom": {"Hf28–O89": 2.9, "Hf34–O180": 3.21}, "largest_move_of_a_host_atom_angstrom": {"within 5 Å": 0.83, "beyond": 0.56}, "localised_orbitals": [{"eV": 5.37, "spin": "both", "filling": 0.0, "share_on_the_near_atoms": 0.59, "largest_shares": {"N226": 0.21, "O180": 0.18, "Hf34": 0.07, "Si153": 0.04}}], "included_correction_for_periodic_images_eV": 0.06}, {"charge": "0", "net_spin_moment_mu_B": 1, "atoms": [{"atom": "N226", "bonds_angstrom": {"Si131": 1.736, "Si134": 1.738, "Hf23": 2.269}, "bond_angles_degrees": [114.8, 117.7, 127.4], "iao_charge": -0.75}], "new_bonds_angstrom": {"Hf23–N226": 2.27, "Si131–N226": 1.74, "Si134–N226": 1.74}, "largest_move_of_a_host_atom_angstrom": {"within 5 Å": 0.11, "beyond": 0.03}, "hirshfeld_spins": {"N226": 0.72}, "hyperfine_couplings_MHz": [{"atom": "N226", "isotope": "N-14", "isotropic": 26.0, "principal_values": [-14.3, -13.7, 106.0]}, {"atom": "Si134", "isotope": "Si-29", "isotropic": 33.3, "principal_values": [32.9, 33.3, 33.9]}, {"atom": "Si131", "isotope": "Si-29", "isotropic": 30.4, "principal_values": [29.4, 30.3, 31.3]}, {"atom": "O76", "isotope": "O-17", "isotropic": -14.2, "principal_values": [-25.5, -8.6, -8.5]}], "localised_orbitals": [{"eV": 2.63, "spin": "down", "filling": 0.0, "share_on_the_near_atoms": 0.97, "largest_shares": {"N226": 0.7}}], "included_correction_for_periodic_images_eV": 0.0}, {"charge": "−1", "net_spin_moment_mu_B": 0, "atoms": [{"atom": "N226", "bonds_angstrom": {"Si131": 1.66, "Si134": 1.669, "Hf23": 2.076}, "bond_angles_degrees": [114.3, 116.1, 129.6], "iao_charge": -1.15}], "new_bonds_angstrom": {"Hf23–N226": 2.08, "Si131–N226": 1.66, "Si134–N226": 1.67}, "largest_move_of_a_host_atom_angstrom": {"within 5 Å": 0.16, "beyond": 0.1}, "localised_orbitals": [{"eV": 0.99, "spin": "both", "filling": 1.0, "share_on_the_near_atoms": 0.94, "largest_shares": {"N226": 0.6}}], "included_correction_for_periodic_images_eV": 0.08, "near_atoms_angstrom": {"N226": [0.04, 0.0, -0.04], "Si134": [-1.05, 0.43, 1.16], "Si131": [1.13, -1.18, 0.36], "Hf23": [-0.18, 1.07, -1.81], "O95": [-1.92, -0.89, 1.5], "O58": [-2.06, 1.52, 0.47], "O196": [-0.25, 1.16, 2.39], "O71": [1.82, -1.68, -1.02], "O76": [2.22, -0.53, 1.41], "O61": [0.46, -2.41, 1.19], "O180": [-2.2, 0.11, -1.66], "O161": [0.06, 2.77, -0.86], "O47": [1.82, 1.03, -2.26], "O193": [-0.33, -0.61, -3.12], "Si153": [-3.1, 1.08, -0.71], "Hf19": [3.16, -0.55, -2.01], "Si155": [0.38, 2.62, 2.81]}}], "higher_forms_with_the_passivant": {"charge 0": {"r²SCAN": [{"eV_higher": 1.95, "net_spin_moment_mu_B": 1, "new_bonds_angstrom": {"Hf8–O71": 2.04, "Hf9–O100": 2.24, "Hf14–O50": 2.29, "Hf23–O71": 2.38, "Hf23–N226": 2.28, "Hf39–O105": 2.37, "O95–Si131": 1.65, "Si131–N226": 1.73, "Si134–O161": 1.64, "Si134–N226": 1.74}, "broken_bonds_angstrom": {"Hf9–O204": 3.04, "Hf11–O69": 3.16, "Hf20–O50": 3.12, "Hf28–O89": 3.13, "O71–Si131": 3.36, "O95–Si134": 2.98}}]}, "charge −1": {"r²SCAN": [{"eV_higher": 1.82, "net_spin_moment_mu_B": 0, "new_bonds_angstrom": {"Hf8–O71": 2.04, "Hf9–O100": 2.46, "Hf14–O100": 2.75, "Hf23–O71": 2.28, "Hf23–N226": 2.09, "O95–Si131": 1.68, "Si131–N226": 1.68, "Si134–O161": 1.66, "Si134–N226": 1.67}, "broken_bonds_angstrom": {"O71–Si131": 3.32, "O95–Si134": 2.99}}]}}, "charges_tried_and_not_held_with_the_passivant": {"HSE06": {"+5": "the charge or a change of bonds went elsewhere in the stack"}, "r²SCAN": {"+5": "the charge or a change of bonds went elsewhere in the stack", "+3": "the charge or a change of bonds went elsewhere in the stack", "+2": "a hole lay in the stack's own filled states, wholly or in part", "+1": "a hole lay in the stack's own filled states, wholly or in part"}}, "run_times": ["r²SCAN relaxation in our DFT code, 22 runs (224 to 225 atoms): 109 to 1,213 s each on 16 vCPUs (AMD EPYC, Intel Xeon, Intel Xeon 6975P-C).", "search of the defect's forms with the learned potential PET-MAD, 4 runs (224 to 225 atoms): 145 to 446 s each on 16 vCPUs (AMD EPYC, Intel Xeon).", "r²SCAN single point with a search for lower states in our DFT code, 5 runs (224 to 225 atoms): 203 to 1,268 s each on 16 vCPUs (AMD EPYC, AMD EPYC 9755, Intel Xeon, Intel Xeon 6975P-C).", "r²SCAN rough single points on the proposed forms in our DFT code, 6 runs (224 to 225 atoms): 119 to 511 s each on 16 vCPUs (AMD EPYC, AMD EPYC 9755, Intel Xeon, Intel Xeon 6975P-C).", "relaxations with a learned potential, and not DFT, 10 runs (224 to 225 atoms): 7 to 14 s each on one shared H100.", "HSE06 relaxation in our DFT code, 3 runs (224 to 225 atoms): 633 to 1,106 s each on 16 vCPUs (AMD EPYC, Intel Xeon 6975P-C, Intel Xeon Platinum 8488C).", "HSE06 single point with a search for lower states in our DFT code (225 atoms): 48 s on one H200.", "HSE06 relaxation in our DFT code, 2 runs (224 atoms): 755 to 1,689 s each on 32 vCPUs (AMD EPYC, Intel Xeon).", "HSE06 single point with a search for lower states in our DFT code, 3 runs (224 atoms): 770 to 2,777 s each on 32 vCPUs (AMD EPYC, Intel Xeon).", "r²SCAN relaxation in our DFT code, 22 runs (225 atoms): 12 to 31 s each on one H100.", "r²SCAN single point with a search for lower states in our DFT code, 2 runs (225 atoms): 15 s each on one H100.", "HSE06 relaxation in our DFT code, 5 runs (225 atoms): 16 to 80 s each on one H100.", "HSE06 single point with a search for lower states in our DFT code, 3 runs (225 atoms): 46 to 49 s each on one H100.", "HISS single point with a search for lower states in our DFT code, 3 runs (224 atoms): 893 to 1,187 s each on 32 vCPUs (AMD EPYC).", "HISS single point with a search for lower states in our DFT code (225 atoms): 75 s on one H200.", "TASK single point with a search for lower states in our DFT code, 4 runs (224 to 225 atoms): 191 to 434 s each on 16 vCPUs (AMD EPYC, Intel Xeon, Intel Xeon 6975P-C).", "HISS single point with a search for lower states in our DFT code, 3 runs (225 atoms): 62 to 65 s each on one H100.", "TASK single point with a search for lower states in our DFT code, 3 runs (225 atoms): 15 to 16 s each on one H100."]}